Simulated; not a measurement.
{"formula": "Sc5HfAg4", "space_group": "P4/mmm", "property": "Bader charges", "method": {"name": "r²SCAN, with Bader's analysis of the density", "program": "our DFT code", "known_error": "In our tests on over 100 crystals, our DFT code's and VASP's mean charges of an element differed by 0.01 e in the median, and by about 0.3 e at most, in perchlorates, where our DFT code's match a calculation with all the electrons."}, "notes": ["Sites are numbered by element in the order of the structure's list, and are given only where an element's atoms differ by 0.05 e or more.", "A Bader charge is not an oxidation state: in a salt it's usually smaller, and in an alloy it also counts how the atoms share the space.", "Our own script averages the atoms' charges, and gives any maximum of the density on a bond between two like atoms of a non-metal or metalloid to those atoms.", "Electrons between the atoms, as in an electride, count as an atom's unless the density has a maximum there.", "The values leave out spin–orbit coupling."], "values": {"mean_charges_e": {"Sc": 1.45, "Hf": -1.12, "Ag": -1.54}, "charges_of_unlike_sites_e": {"Sc1": 1.54, "Sc2": 1.55, "Sc3": 1.31}, "mean_basin_volumes_Å3": {"Sc": 12.5, "Hf": 32.9, "Ag": 27.5}}, "structure": {"cell": {"a": 3.342, "c": 18.416}, "sites": [["Sc", "1a", 0, 0, 0], ["Sc", "2g", 0, 0, 0.1909], ["Sc", "2g", 0, 0, 0.3846], ["Hf", "1d", 0.5, 0.5, 0.5], ["Ag", "2h", 0.5, 0.5, 0.0948], ["Ag", "2h", 0.5, 0.5, 0.287]], "relaxed_in": "r²SCAN", "starting_structure": "a calculated one from the Alexandria database"}, "ground_state": {"method": "r²SCAN", "program": "our DFT code", "energy_above_hull_meV_per_atom": 27, "magnetic_order": "none"}, "run_times": {"this_property": ["Our DFT code, r²SCAN single point with Bader charges (10 atoms, 512 k-points): 38 s on 4 vCPUs (Intel Xeon)."]}}